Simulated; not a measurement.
{"formula": "ZrSiO4", "space_group": "I4_1/a", "property": "Bader charges", "method": {"name": "r²SCAN, with Bader's analysis of the density", "program": "our DFT code", "known_error": "In our tests on over 100 crystals, our DFT code's and VASP's mean charges of an element differed by 0.01 e in the median, and by about 0.3 e at most, in perchlorates, where our DFT code's match a calculation with all the electrons."}, "notes": ["A Bader charge is not an oxidation state: in a salt it's usually smaller, and in an alloy it also counts how the atoms share the space.", "Our own script averages the atoms' charges, and gives any maximum of the density on a bond between two like atoms of a non-metal or metalloid to those atoms.", "The remaining notes are on the crystal's structure and ground state.", "The measured crystal that matches it was made under high pressure, and may be only metastable at normal pressure.", "A real form can lie above another if it is made at high pressure or temperature. DFT can also misrank two forms, as r²SCAN puts rutile above anatase, and hcp Co above bcc.", "The gap in r²SCAN is typically 20 to 30% too narrow, by our tests."], "structure": {"origin_choice": 2, "cell": {"a": 4.739, "c": 10.534}, "sites": [["Zr", "4a", 0, 0.25, 0.125], ["Si", "4b", 0, 0.25, 0.625], ["O", "16f", 0.157, 0.0087, 0.2977]], "relaxed_in": "r²SCAN", "starting_structure": "a measured one from the Crystallography Open Database"}, "values": {"mean_charges_e": {"Zr": 2.76, "Si": 3.32, "O": -1.52}, "mean_basin_volumes_Å3": {"Zr": 9.6, "Si": 2.8, "O": 11.7}}, "ground_state": {"method": "r²SCAN", "program": "our DFT code", "energy_above_hull_meV_per_atom": 69, "magnetic_order": "none"}, "notes_on_the_results": {"notes": ["The remaining notes are on the crystal's structure and ground state.", "The crystal lies 69 meV per atom above another structure of this formula, a measured one (COD 9002555) in space group I4_1/amd."]}, "run_times": {"this_property": ["Our DFT code, r²SCAN single point with Bader charges (12 atoms, 432 k-points): 9 s on 4 vCPUs (AMD EPYC)."]}}